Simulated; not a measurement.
{"formula": "Ga2GeS4", "space_group": "Cccm", "property": "large polarons", "method": {"name": "r²SCAN, by Fröhlich's model and Feynman's solution of it, from the band masses, the Born charges and the vibrations at Γ", "program": "dft", "known_error": "In our tests on six simple semiconductors and halides, the electrons' coupling lay within 20% of the value that follows from measurements in five (listed by Devreese, arXiv:cond-mat/0004497) and was half of it in CuCl (whose measured phonon we took from memory), and holes, edges of d or f bands and compounds of Pb, Bi or Po weren't tested."}, "notes": ["The remaining notes are on the crystal's structure and ground state.", "The gap in r²SCAN is typically 20 to 30% too narrow, by our tests."], "caution": "Some of these results are doubtful; see the notes after them.", "values": {"electron_frohlich_coupling": null, "electron_polaron_binding_meV": null, "electron_polaron_mass_m_e": null, "hole_frohlich_coupling": null, "hole_polaron_binding_meV": null, "hole_polaron_mass_m_e": null, "mean_longitudinal_polar_phonon_meV": null}, "structure": {"cell": {"a": 6.009, "b": 9.912, "c": 9.918}, "sites": [["Ge", "4a", 0, 0, 0.25], ["Ga", "8l", 0.002, 0.2682, 0], ["S", "8k", 0.25, 0.25, 0.1741], ["S", "8l", 0.2237, 0.9224, 0]], "relaxed_in": "r²SCAN", "starting_structure": "a guess, made by putting other elements into a known structure and scaling its cell"}, "ground_state": {"method": "r²SCAN", "program": "dft", "energy_above_hull_meV_per_atom": 135, "magnetic_order": "none"}, "notes_on_the_results": {"notes": ["A vibration at Γ is imaginary, at 130i cm⁻¹, so the crystal would distort. That vibration's kinetic energy is 83% Ge and 15% S. The model can't be solved with that vibration. ε∞, which doesn't depend on the vibrations, is 8.66.", "The remaining notes are on the crystal's structure and ground state.", "The crystal's relaxation moved far from the starting structure."]}, "run_times": {"this_property": ["r²SCAN DFPT Γ-point phonons, permittivity and Born charges with their ground state (14 atoms, 48 k-points, 192-point k-mesh for the density and further k-points of its own for the field's response): 1.9 min on 16 vCPUs (Intel Xeon).", "r²SCAN single point with band energies, 2 runs (14 atoms, 32 k-points): 18 s (bands at 98 k-points) and 23 s (bands at 197 k-points) on 16 vCPUs (Intel Xeon).", "r²SCAN single point with band energies, 7 runs (14 atoms, 32 k-points): from 8 s (bands at 1 k-point) to 17 s (bands at 20 k-points) on 4 vCPUs (Intel Xeon), summing to 90 s.", "Together these used 47 vCPU-minutes."]}}